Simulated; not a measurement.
{"formula": "MnPtCl6", "space_group": "C2", "property": "band gap", "method": {"name": "HSE06, without phonons or spin–orbit coupling, but for the values that name the coupling", "program": "dft", "known_error": "In our tests on 44 magnetic insulators of 3d metals, HSE06 missed the measured gap, mostly an edge of absorption, by 0.7 eV on average, and was usually too wide."}, "notes": ["The least direct gap is taken within one spin.", "HSE06's band edges were sought on its k-mesh, at points where the ground state's bands lie at or near their edges, and where its own levels pointed to a narrower gap. So a place that symmetry doesn't fix is usually taken from those bands, and is only rough.", "Excitations within a partly filled d shell can absorb light far below this gap.", "That is with the moments along c, and is only an estimate, since a magnet's band edges may be other states in the two methods.", "Coordinates of k are in the reciprocal axes of the conventional cell.", "The remaining notes are on the crystal's structure and ground state.", "r²SCAN+U+rVV10 can choose the wrong magnetic order, or give one to a crystal that really has none."], "caution": "The crystal's structure or ground state is in some doubt; see the notes after the results.", "values": {"band_gap_eV": 2.52, "gap_type": "indirect", "valence_top_at": "near k = (0.56, 0, −0.6)", "conduction_bottom_at": "zone-boundary point k = (0, 1, 0.5)", "least_direct_gap_eV": 2.74, "least_direct_gap_at": "near k = (0.44, 0.01, −0.45)", "band_gap_with_spin_orbit_eV": 2.55, "sizes_of_the_largest_moments_within_atomic_spheres_μB": {"Mn": 4.48}}, "structure": {"cell": {"a": 6.214, "b": 10.696, "c": 6.085, "beta": 109.38}, "sites": [["Mn", "2a", 0, 0, 0], ["Pt", "2a", 0, 0.6664, 0], ["Cl", "4c", 0.2246, 0.821, 0.2392], ["Cl", "4c", 0.2321, 0.5136, 0.2372], ["Cl", "4c", 0.232, 0.6648, 0.7674]], "relaxed_in": "r²SCAN+U+rVV10 (U = 1.7 eV on Mn)", "starting_structure": "a guess, made by putting other elements into another crystal's structure, and relaxing or resizing it with learned potentials"}, "ground_state": {"method": "r²SCAN+U+rVV10", "program": "dft", "energy_above_hull_meV_per_atom": 0, "band_gap_eV": 1.54, "band_gap_with_spin_orbit_eV": 1.57, "magnetic_order": "ferromagnetic", "kind_of_order_is_decided_in_this_method": false}, "notes_on_the_results": {"notes": ["Both edges belong to the majority spin.", "The gap with spin–orbit coupling is HSE06's, plus the 0.03 eV that the coupling adds to the gap in r²SCAN+U+rVV10 on this structure.", "The remaining notes are on the crystal's structure and ground state.", "The magnetic order is undecided, since the lowest states are too close to rank with confidence.", "The gap depends on the order: in r²SCAN+U+rVV10 and on the same k-points, another state, with opposed spins and no net moment, has a gap that is 0.14 eV wider."]}, "run_times": {"this_property": ["HSE06 single point with band energies (8 atoms, 36 k-points, bands at 7 k-points, spin-polarised): 30 s on 16 vCPUs (Intel Xeon)."]}}